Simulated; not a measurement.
{"formula": "Au2InSbSe4", "space_group": "P1", "property": "spin–orbit splittings at the band edges", "method": {"name": "r²SCAN with spin–orbit coupling", "program": "dft", "known_error": "In our tests on 11 semiconductors with no atom heavier than tellurium, r²SCAN's split-off energies were typically 5% under the measured ones (in Carrier and Wei, arXiv:cond-mat/0403409), while its gaps are usually too narrow, and its spin splittings have had only one test against measurement (Sakano et al., arXiv:1205.3005)."}, "notes": ["The bands, and so the gap, were made self-consistent with spin–orbit coupling, with no atom moved.", "Coordinates of k are in the reciprocal axes of the conventional cell.", "The remaining notes are on the crystal's structure and ground state.", "Without spin–orbit coupling, a narrow gap in r²SCAN+rVV10 of a compound of Sb, Te, Hg or Tl can be too wide as well as too narrow."], "values": {"r²SCAN_gap_without_the_coupling_eV": 0.95, "r²SCAN_gap_with_the_coupling_eV": 0.88, "valence_top_at": "near k = (0.42, −0.28, 0.18)", "conduction_bottom_at": "near k = (0, 0.02, 0)", "valence_spin_splitting_meV": 38, "conduction_spin_splitting_meV": 6, "conduction_spin_splitting_coefficient_α_eV_Å": 0.33}, "structure": {"cell": {"a": 5.567, "b": 6.774, "c": 6.872, "alpha": 109.42, "beta": 88.88, "gamma": 111.81}, "sites": [["Au", "1a", 0, 0, 0], ["Au", "1a", 0.0293, 0.4989, 0.5453], ["In", "1a", 0.7557, 0.4682, 0.0128], ["Sb", "1a", 0.5491, 0.9504, 0.2831], ["Se", "1a", 0.0586, 0.7584, 0.3662], ["Se", "1a", 0.4037, 0.2603, 0.2258], ["Se", "1a", 0.5537, 0.7077, 0.8815], ["Se", "1a", 0.9128, 0.2233, 0.7209]], "relaxed_in": "r²SCAN+rVV10", "starting_structure": "a calculated one from the Alexandria database"}, "ground_state": {"method": "r²SCAN+rVV10", "program": "dft", "energy_above_hull_meV_per_atom": 125, "magnetic_order": "none"}, "notes_on_the_results": {"notes": ["Without the coupling, neither edge is a threefold level that lies clear of the other bands, so no split-off energy is given.", "Spins at the valence edge: the band's two branches lie 38 meV apart, with their spins roughly along [3 −3 1]. The edge is a valley away from the k-points at which time reversal makes them meet, so it has no linear coefficient. Of such points the band comes nearest to the edge at the zone-boundary point k = (0.5, −0.5, 0), 126 meV lower, near which its branches part by 2αk, with α of 0.30 eV Å roughly along [3 0 2], 0.14 roughly along [1 0 −1], and 0.10 at right angles to both.", "Spins at the conduction edge: the band's two branches lie 6.5 meV apart. The edge lies 0.022 Å⁻¹ from Γ, where time reversal makes them meet, and 1.1 meV lower than the band there. Near Γ they part by 2αk, with a linear coefficient α of 0.33 eV Å roughly along [2 −1 −2], 0.11 roughly along [1 2 0], and next to nothing at right angles to both. The edge's offset is partly in a direction with less splitting, and parts the levels only as 0.010 Å⁻¹ would at the largest α. The spins mix Rashba's pattern with a radial one. Their component along any one axis makes up at most 89% of their squared length, with each direction of k weighted by its splitting squared. Rashba's pattern makes up 59% of the spins' squared length, with the same weights."]}, "run_times": {"this_property": ["r²SCAN single point (8 atoms, 48 k-points): 11 s on 4 vCPUs (AMD EPYC).", "r²SCAN single point (8 atoms, 180 k-points): 11 s on 16 vCPUs (AMD EPYC).", "r²SCAN single point with band energies (8 atoms, 120 k-points, bands at 315 k-points): 24 s on 16 vCPUs (AMD EPYC).", "r²SCAN single point with band energies (8 atoms, 120 k-points, bands at 37 k-points): 28 s on 4 vCPUs (AMD EPYC).", "r²SCAN+SOC single point with band energies (8 atoms, 72 k-points, with a search for the band edges over many further k-points): 69 s on 16 vCPUs (AMD EPYC).", "Together these used 30 vCPU-minutes."]}}